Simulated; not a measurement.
{"material": "amorphous Si₀.₇Lu₀.₃O₁.₈₅ on 4H-SiC", "family": "amorphous insulators on GaN and silicon carbide", "design": {"channel": "4H-SiC", "host": "Si", "guest": "Lu", "share": 0.3, "nitrogen": 0}, "what": "one cell of amorphous Si₀.₇Lu₀.₃O₁.₈₅", "formula": "Lu12O74Si28", "method": "Quenched from the melt with the learned potential PET-MAD, which also gave the vibrations, and relaxed with its cell in r²SCAN (our DFT code). The gap with vibrations is from one snapshot, so its difference from the gap at rest is noisy. A gap is at Γ. It passes over one filled level for every 20 anions, and up to as many empty ones that are spread over fewer than ten atoms. The optical permittivity is from r²SCAN in VASP.", "check_against_measurements": {"summary": "Barriers for holes were compared with 18 photoemission values from three groups, mostly of simple oxides on GaN. A change of insulator within one group's values was 0.63 eV off, against 1.03 eV for predicting no change, but among the metal oxides alone it was hardly better than predicting no change. Barriers for electrons failed the same check (1.6 eV off, no better than no change), and oxynitrides, the interface's own dipole and the other properties are unchecked.", "properties": {"barrier for holes": {"bar": "missed, with an error in a change of 0.63 eV, where 0.5 was allowed and predicting no change gives 1.03", "least_change_taken_as_resolved": "0.65 eV"}}, "failed": {"barrier for electrons": "an error in a change of 1.63 eV, against a bar of 0.50 and 1.60 for predicting no change"}}, "known_limit": "Against 12 measured cases on GaN and SiC, ten of this method's conduction edges were within about 0.8 eV, as often high as low. MgO's was about 3 eV too low, and that of an oxide of Al and Ti 1.5 eV too high. So a change in the barrier for electrons between insulators was no better than predicting none.", "caveats": ["By our own rule, a cell is partly crystallised if its cations' strongest Bragg peak is over half a perfect crystal's. Glassy ones have 0.15 to 0.4 of it, and some lie between.", "The hybrid's gaps of these glasses can miss those of real films by about 2 eV either way. Silica's is 9.9 eV against a measured 8.9 (Afanas'ev and Stesmans, 2000), and MgO's barriers on GaN are 2.3 eV for holes and 0.1 for electrons, against a measured 1.2 and 2.8 (Supardan and colleagues, 2019)."], "quench_ps": 13.8, "partly_crystallised": false, "density_g_cm3": 4.223, "optical_permittivity_zz": 2.559, "gap_ev": {"r2scan": 5.029, "hse06": 6.179, "dielectric_dependent_pbe0": 8.346, "dielectric_dependent_pbe0_with_vibrations": 7.934}, "cations": {"Lu": {"anions_around": 6.167, "median_bond_angstrom": 2.263}, "Si": {"anions_around": 4.0, "median_bond_angstrom": 1.628}}, "largest_force_left_ev_angstrom": 0.048, "structure_from_learned_potential": {"lattice_angstrom": [[11.73, 0.0, 0.0], [0.0, 11.73, 0.0], [0.0, 0.0, 11.73]], "sites_fractional": [["Si", 0.3891, 0.3139, 0.8165], ["Lu", 0.5094, 0.2287, 0.3017], ["Lu", 0.6632, 0.5133, 0.2605], ["Lu", 0.8383, 0.7763, 0.2081], ["Si", 0.0814, 0.8261, 0.8348], ["O", 0.1214, 0.4378, 0.7047], ["O", 0.612, 0.1806, 0.1545], ["O", 0.3674, 0.0017, 0.9725], ["Si", 0.2069, 0.5732, 0.0377], ["O", 0.7159, 0.9323, 0.8247], ["O", 0.7348, 0.6297, 0.6119], ["O", 0.8092, 0.6443, 0.3575], ["Si", 0.2562, 0.6396, 0.3743], ["O", 0.1865, 0.1265, 0.9672], ["O", 0.6206, 0.8779, 0.621], ["O", 0.4063, 0.316, 0.6823], ["O", 0.2234, 0.7746, 0.3721], ["O", 0.8533, 0.8252, 0.5245], ["O", 0.3445, 0.6034, 0.2744], ["Lu", 0.3959, 0.7069, 0.7521], ["O", 0.3983, 0.1917, 0.8809], ["Si", 0.7504, 0.8306, 0.9092], ["Lu", 0.6841, 0.7691, 0.4948], ["Si", 0.4064, 0.9576, 0.3222], ["O", 0.4989, 0.0577, 0.3234], ["O", 0.3289, 0.7696, 0.6024], ["Si", 0.2107, 0.4708, 0.7997], ["O", 0.968, 0.084, 0.9334], ["O", 0.9599, 0.1573, 0.2636], ["Lu", 0.9534, 0.3125, 0.1733], ["O", 0.7558, 0.3545, 0.1656], ["Si", 0.0832, 0.0379, 0.9921], ["Si", 0.7999, 0.1702, 0.6767], ["O", 0.2923, 0.569, 0.4871], ["O", 0.6603, 0.3101, 0.9594], ["O", 0.327, 0.505, 0.0723], ["O", 0.9018, 0.1008, 0.6196], ["Si", 0.1958, 0.7814, 0.6247], ["O", 0.1682, 0.5423, 0.9102], ["Si", 0.7089, 0.6239, 0.0129], ["O", 0.617, 0.4398, 0.5693], ["Si", 0.88, 0.1903, 0.9356], ["O", 0.5737, 0.9533, 0.0124], ["Si", 0.3763, 0.4913, 0.1997], ["Si", 0.6117, 0.4237, 0.8994], ["O", 0.4043, 0.3403, 0.4356], ["O", 0.1044, 0.6844, 0.5907], ["O", 0.7981, 0.8687, 0.034], ["O", 0.6777, 0.4736, 0.7859], ["Si", 0.8738, 0.5312, 0.3972], ["Si", 0.2482, 0.2558, 0.1846], ["O", 0.028, 0.7252, 0.9133], ["O", 0.312, 0.5456, 0.7359], ["O", 0.5015, 0.4392, 0.2189], ["O", 0.4811, 0.4029, 0.8711], ["O", 0.0721, 0.9637, 0.3541], ["Si", 0.9926, 0.0263, 0.2445], ["O", 0.4334, 0.8141, 0.8972], ["O", 0.3441, 0.2042, 0.0997], ["O", 0.5123, 0.9934, 0.7862], ["O", 0.2306, 0.7045, 0.0567], ["O", 0.3009, 0.9815, 0.4119], ["O", 0.9284, 0.3002, 0.9975], ["O", 0.1065, 0.5234, 0.1243], ["O", 0.0693, 0.011, 0.1272], ["O", 0.125, 0.2756, 0.1444], ["O", 0.8351, 0.7554, 0.8264], ["O", 0.4726, 0.8399, 0.3634], ["Si", 0.6466, 0.5402, 0.6676], ["Si", 0.3228, 0.1328, 0.9788], ["Si", 0.7017, 0.3471, 0.5022], ["O", 0.781, 0.1488, 0.0345], ["O", 0.589, 0.6568, 0.3582], ["O", 0.2896, 0.3854, 0.2484], ["O", 0.7755, 0.2856, 0.5996], ["O", 0.1484, 0.8947, 0.5465], ["O", 0.7739, 0.4333, 0.4118], ["Lu", 0.12, 0.4997, 0.5442], ["Si", 0.9164, 0.6509, 0.8764], ["Si", 0.2799, 0.3189, 0.3865], ["Si", 0.0485, 0.5818, 0.2344], ["O", 0.8429, 0.5971, 0.9802], ["O", 0.7202, 0.6409, 0.1483], ["O", 0.8746, 0.954, 0.2372], ["O", 0.1338, 0.5781, 0.3442], ["O", 0.6222, 0.5194, 0.9978], ["O", 0.9388, 0.5727, 0.7702], ["O", 0.0031, 0.8578, 0.7238], ["O", 0.4972, 0.7322, 0.1576], ["O", 0.9455, 0.5408, 0.5112], ["O", 0.2004, 0.7898, 0.7674], ["Si", 0.5533, 0.7653, 0.2766], ["Lu", 0.917, 0.6848, 0.6349], ["Lu", 0.6927, 0.9984, 0.1353], ["Si", 0.7, 0.2588, 0.0822], ["O", 0.6577, 0.7288, 0.9393], ["O", 0.279, 0.199, 0.3107], ["O", 0.8288, 0.2063, 0.8083], ["O", 0.2648, 0.3566, 0.8561], ["O", 0.1702, 0.3505, 0.4534], ["O", 0.6334, 0.271, 0.4158], ["O", 0.6834, 0.0939, 0.6754], ["Lu", 0.3638, 0.8152, 0.0774], ["Lu", 0.4163, 0.4617, 0.5853], ["O", 0.9979, 0.7029, 0.2118], ["O", 0.3453, 0.9355, 0.2025], ["Lu", 0.9671, 0.9503, 0.5707], ["Si", 0.4819, 0.9446, 0.9111], ["Si", 0.6333, 0.9725, 0.7185], ["Si", 0.1886, 0.9047, 0.4093], ["O", 0.5225, 0.5998, 0.6726], ["O", 0.117, 0.9244, 0.9223], ["O", 0.6686, 0.8481, 0.2642], ["O", 0.9502, 0.4857, 0.2825]]}, "structure_after_r2scan": {"lattice_angstrom": [[12.2, 0.079, -0.04], [0.079, 11.541, 0.203], [-0.04, 0.203, 11.372]], "sites_fractional": [["Si", 0.4002, 0.3176, 0.8319], ["Lu", 0.5027, 0.2319, 0.2945], ["Lu", 0.6481, 0.4956, 0.2487], ["Lu", 0.8446, 0.7789, 0.21], ["Si", 0.0793, 0.8204, 0.8409], ["O", 0.1325, 0.419, 0.7096], ["O", 0.6239, 0.1762, 0.1605], ["O", 0.3722, 0.9932, 0.9724], ["Si", 0.2, 0.5758, 0.0326], ["O", 0.716, 0.9309, 0.8151], ["O", 0.7316, 0.6367, 0.6142], ["O", 0.83, 0.6722, 0.3749], ["Si", 0.2492, 0.6353, 0.3721], ["O", 0.1961, 0.1203, 0.961], ["O", 0.622, 0.8897, 0.6063], ["O", 0.4208, 0.3198, 0.6945], ["O", 0.2174, 0.7724, 0.3672], ["O", 0.8542, 0.8392, 0.5326], ["O", 0.3364, 0.6003, 0.2706], ["Lu", 0.3908, 0.7024, 0.7548], ["O", 0.4109, 0.19, 0.8957], ["Si", 0.7547, 0.8275, 0.9029], ["Lu", 0.6957, 0.7826, 0.4844], ["Si", 0.4049, 0.9529, 0.3285], ["O", 0.4847, 0.0615, 0.3356], ["O", 0.3161, 0.7626, 0.6028], ["Si", 0.2175, 0.4626, 0.8021], ["O", 0.9791, 0.0978, 0.9242], ["O", 0.9622, 0.164, 0.2631], ["Lu", 0.9583, 0.3232, 0.1669], ["O", 0.7621, 0.3521, 0.1657], ["Si", 0.0877, 0.0427, 0.9869], ["Si", 0.7941, 0.1747, 0.6696], ["O", 0.2842, 0.5598, 0.4879], ["O", 0.6629, 0.3056, 0.9588], ["O", 0.315, 0.5029, 0.0673], ["O", 0.8934, 0.1052, 0.6149], ["Si", 0.1882, 0.7733, 0.6289], ["O", 0.1664, 0.5426, 0.9023], ["Si", 0.7191, 0.6195, 0.0201], ["O", 0.6145, 0.4489, 0.5684], ["Si", 0.8836, 0.1962, 0.9301], ["O", 0.5776, 0.9563, 0.0093], ["Si", 0.3639, 0.4847, 0.1976], ["Si", 0.612, 0.4263, 0.9089], ["O", 0.3946, 0.3246, 0.4401], ["O", 0.1003, 0.6774, 0.5922], ["O", 0.7989, 0.8683, 0.0301], ["O", 0.6699, 0.4832, 0.7919], ["Si", 0.8739, 0.5427, 0.3966], ["Si", 0.2381, 0.2484, 0.1868], ["O", 0.0231, 0.7201, 0.9242], ["O", 0.3151, 0.5377, 0.7353], ["O", 0.4854, 0.4312, 0.2127], ["O", 0.4836, 0.4097, 0.8913], ["O", 0.0742, 0.9681, 0.355], ["Si", 0.9933, 0.0309, 0.2436], ["O", 0.4412, 0.8094, 0.8985], ["O", 0.3377, 0.1948, 0.1095], ["O", 0.5155, 0.9935, 0.7795], ["O", 0.2275, 0.7078, 0.0497], ["O", 0.3004, 0.9705, 0.4175], ["O", 0.9245, 0.3104, 0.989], ["O", 0.1006, 0.5267, 0.1197], ["O", 0.0696, 0.0177, 0.1263], ["O", 0.1238, 0.2767, 0.1334], ["O", 0.8395, 0.7522, 0.8238], ["O", 0.4782, 0.8344, 0.3651], ["Si", 0.6404, 0.5506, 0.6666], ["Si", 0.3264, 0.1259, 0.9836], ["Si", 0.6965, 0.3653, 0.4918], ["O", 0.7921, 0.1479, 0.035], ["O", 0.5998, 0.6473, 0.3573], ["O", 0.2833, 0.3766, 0.2507], ["O", 0.7697, 0.2905, 0.5831], ["O", 0.1454, 0.8915, 0.5492], ["O", 0.77, 0.4541, 0.4045], ["Lu", 0.1148, 0.4912, 0.5467], ["Si", 0.9189, 0.6455, 0.8796], ["Si", 0.2726, 0.3045, 0.3946], ["Si", 0.0463, 0.5892, 0.2306], ["O", 0.8455, 0.5873, 0.9842], ["O", 0.7314, 0.6372, 0.1587], ["O", 0.88, 0.9581, 0.2378], ["O", 0.1308, 0.5757, 0.3421], ["O", 0.6318, 0.5145, 0.0163], ["O", 0.945, 0.5688, 0.7722], ["O", 0.0048, 0.8553, 0.7256], ["O", 0.5026, 0.7292, 0.1563], ["O", 0.9437, 0.5294, 0.515], ["O", 0.194, 0.7794, 0.7754], ["Si", 0.5585, 0.7609, 0.2774], ["Lu", 0.9156, 0.6828, 0.6295], ["Lu", 0.6969, 0.9956, 0.1306], ["Si", 0.7101, 0.2544, 0.0845], ["O", 0.6675, 0.7239, 0.9378], ["O", 0.2558, 0.1871, 0.3185], ["O", 0.8239, 0.2111, 0.8031], ["O", 0.278, 0.3541, 0.8709], ["O", 0.1682, 0.3414, 0.4617], ["O", 0.6244, 0.3131, 0.39], ["O", 0.679, 0.1046, 0.6695], ["Lu", 0.3632, 0.8096, 0.0787], ["Lu", 0.4173, 0.4616, 0.5822], ["O", 0.0026, 0.7152, 0.2038], ["O", 0.3483, 0.9331, 0.2036], ["Lu", 0.9703, 0.9581, 0.5689], ["Si", 0.4863, 0.9422, 0.9093], ["Si", 0.6323, 0.9782, 0.7098], ["Si", 0.1873, 0.9032, 0.4101], ["O", 0.5182, 0.6065, 0.6696], ["O", 0.1132, 0.9227, 0.9242], ["O", 0.6698, 0.8474, 0.2683], ["O", 0.9462, 0.4989, 0.279]]}, "run_times": ["r²SCAN and HSE06 on the channel's crystal in our DFT code (8 atoms): 8 s on 16 vCPUs (Intel Xeon).", "melt, quench and vibrations of the glass with PET-MAD, 6 runs (114 atoms): 1,814 to 2,369 s each on 4 vCPUs (AMD EPYC).", "r²SCAN relaxation of the glass in our DFT code, 6 runs (114 atoms): 344 to 899 s each on 16 vCPUs (Intel Xeon).", "levels of the glass in our DFT code, once with HSE06 and twice with dielectric-dependent PBE0, 6 runs (114 atoms): 477 to 920 s each on 16 vCPUs (Intel Xeon).", "melt and quench of the insulator on the channel with PET-MAD, 10 runs (277 atoms): 853 to 2,072 s each on 16 vCPUs (AMD EPYC, Intel Xeon).", "r²SCAN relaxation of the stack in our DFT code, 10 runs (373 atoms): 200 to 571 s each on 16 vCPUs (Intel Xeon)."]}